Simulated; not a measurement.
{"formula": "FeSb2Se4", "space_group": "C2/m", "property": "effective masses", "method": {"name": "r²SCAN+rVV10 without spin–orbit coupling or phonons, as the bare bands' conductivity masses, averaged over each edge's carriers at 300 K", "program": "The DFT code and BoltzTraP2 26.3.1"}, "notes": ["The layers lie in the ab plane.", "A carrier's mass is the harmonic mean over directions.", "The distance to the next band is the least at one k-point, among the states within 0.1 eV of the edge.", "The masses are averaged over magnetic domains.", "The moments are held in their order, which a real crystal may have lost at 300 K. Another order, even of nearly the same energy, can halve or double a heavy mass.", "The remaining notes are on the crystal's structure and ground state.", "Without a U, the gap in r²SCAN+rVV10 of a compound with moments on an open d shell can be several times too narrow.", "r²SCAN+rVV10 can choose the wrong magnetic order, or give one to a crystal that really has none."], "caution": "Some of these results are doubtful; see the notes after them.", "values": {"electron_mass_mₑ": 1.8, "electron_masses_by_direction_mₑ": {"along b": 1.2, "at 8° from a": 1.8, "at 8° from the normal to the ab plane": 2.9}, "electron_mass_within_layers_mₑ": 1.5, "electron_density_of_states_mass_mₑ": 4.1, "effective_density_of_conduction_states_at_300_K_per_cm3": 2.1e+20, "distance_to_the_next_conduction_band_of_its_spin_eV": 0.01, "hole_mass_mₑ": 3.8, "hole_masses_by_direction_mₑ": {"at 13° from the normal to the bc plane": 3.1, "along b": 4.2, "at 13° from c": 4.3}, "hole_mass_within_layers_mₑ": 3.8, "hole_density_of_states_mass_mₑ": 3.9, "effective_density_of_valence_states_at_300_K_per_cm3": 1.9e+20, "distance_to_the_next_valence_band_of_its_spin_eV": 0.19}, "structure": {"cell": {"a": 12.898, "b": 3.946, "c": 15.376, "beta": 114.63}, "sites": [["Fe", "2a", 0, 0, 0], ["Fe", "2d", 0, 0.5, 0.5], ["Sb", "4i", 0.147, 0, 0.3767], ["Sb", "4i", 0.223, 0, 0.8657], ["Se", "4i", 0.1516, 0, 0.55], ["Se", "4i", 0.1542, 0, 0.1697], ["Se", "4i", 0.3865, 0, 0.0401], ["Se", "4i", 0.4867, 0, 0.3262]], "relaxed_in": "r²SCAN+rVV10", "starting_structure": "a calculated one from the Open Quantum Materials Database"}, "ground_state": {"method": "r²SCAN+rVV10", "program": "dft", "energy_above_hull_meV_per_atom": 40, "magnetic_order": "antiferromagnetic", "kind_of_order_is_decided_in_this_method": false}, "notes_on_the_results": {"notes": ["The gap of these bands, 0.57 eV, is well under HSE06's, 1.39, but HSE06 can overstate the gaps of such compounds, so either may be the nearer.", "The real crystal may be a metal, without these band edges.", "The magnetic cell is twice as large as the crystal's primitive cell. That folds the bands, so the next band can be the same one, brought from another wavevector.", "The remaining notes are on the crystal's structure and ground state.", "The magnetic order is undecided, since an order in a larger cell might lie lower by a rougher run, and the search that included it couldn't be completed.", "In its magnetic order, a distortion strains the crystal by up to 0.7% and shifts atoms by up to 0.03 Å, which is averaged out in the structure that is given."], "on_the_method": {"known_error": "We have no test on magnets or on bands as narrow as its holes', whose masses depend strongly on the functional, and whose real carriers often hop as small polarons."}}, "run_times": {"this_property": ["r²SCAN+rVV10 single point with band energies, 6 runs (28 atoms, 72 k-points, spin-polarised): from 3.8 min (bands at 2 k-points) to 21 min (bands at 270 k-points) on 16 vCPUs (AMD EPYC), summing to 71 min.", "BoltzTraP2, band interpolation and Boltzmann transport (28 atoms, 22 bands, 558 irreducible k-points): 8 s on 4 vCPUs (Intel Xeon).", "Together these used 19 vCPU-hours."]}}